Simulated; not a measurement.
{"step": "CH2CHCC* → CHCHCC* + H*", "face": "β-Mo₂N(001)", "about": "Part of a network of reactions for the thermal atomic layer deposition of Mo2N on itself. The slab was cut from the crystal at rev-vdW-DF2's lattice (a = 4.244, c = 7.987 Å), and is 10.3 Å thick, with its lowest 67% of atoms held and Mo and N outermost. In rev-vdW-DF2 it had the lowest surface energy of 12 endings with the film's own formula, of 8 low-index faces that aren't polar, each in its smallest cell. In rev-vdW-DF2's tests of this slab with Cl, CO and an adatom, a finer k-mesh than the energies' moved an energy of adsorption by up to 0.03 eV (1.3%), a wider cell (where the site was the same) by 0.01 eV (0.4%), and more held layers by 0.01 eV (0.6%), where the percentages are of those energies' mean size. In rev-vdW-DF2 3.5% of the bulk crystal's phonon modes are imaginary, down to 125i cm⁻¹, so it may distort, though this slab didn't. By that functional's static energies this ending would take up more N wherever the film is stable, so a lone fragment here binds to a face that would probably be partly covered. Vibrations are taken on a rigid slab, so by the reduced mass the stretch of a bond to one of its N, other than H's, can be a quarter or more too low. The film is taken to be this form of the crystal, though it may grow in another, or be amorphous.", "method": "Plane-wave PAW DFT in our DFT code. rev-vdW-DF2 made the structures and vibrations, from starts that learned potentials proposed, and r²SCAN+rVV10, optB88-vdW and RPBE are single points on those structures. optB88-vdW is close kin to rev-vdW-DF2, so their agreement shows little, and RPBE has no dispersion, so it binds large fragments too weakly. A star marks what is adsorbed. Each fragment is alone in its cell on a clean face, where a film that grows is crowded and rough. Energies are electronic, with no zero-point energy unless they say so. The slab is Mo72N36, with its lowest 72 atoms held, in a cell of 1.08 nm² by 27.5 Å, with a dipole correction. Its k-mesh is 2×2 shifted for structures and 3×3 shifted for energies, which are extrapolated from a Gaussian smearing of 0.2 eV. Each energy had a search for lower electronic states. rev-vdW-DF2's also tested for a magnet, and the other methods have spin only where it found one. Wavenumbers are with the slab held still, so by the reduced mass the stretch of a bond to one of its atoms is too low, by up to about half where that atom is much the lighter. Reactants and products are each at their lowest found, and apart, from runs that aren't among those timed here. Atoms count as bonded within 1.22 times the sum of their covalent radii plus 0.1 Å, and hollows of different stacking aren't told apart.", "search": "The learned potential PET-MAD began 18 scans and 40 guesses with the bonds half made, and refined the lowest, which it also tried at 24 other places. Another learned potential climbed from 32 copies of the lowest tops. DFT tried 2 of the lowest paths, and a lower one may exist. Moves between sites and conformers are taken to be faster than the step. One calculator jumped between all these structures, which is the likely cause of any warning on its trajectory's energy.", "known_errors": ["Against 15 barriers of small molecules on Ru, Rh, Ir and NiAl, derived from measurements (three are those of functionals that match molecular beams, one of them RPBE), the mean absolute error was 0.41 eV (46% of the mean size) in rev-vdW-DF2, 0.50 (55%) in r²SCAN+rVV10, 0.35 (39%) in optB88-vdW and 0.16 (18%) in RPBE. On average rev-vdW-DF2 put the 7 from the gas 0.56 eV (77%) too low, the 5 splittings on the surface 0.29 eV (31%) too low and the 3 recombinations 0.28 eV (22%) too high. In rev-vdW-DF2, 29 differences between them of over 0.2 eV (0.87 on average) were 58% off, and 86% had the right sign. So rev-vdW-DF2 missed our pass mark (0.2 eV and 25%, with differences under 50% off and 85% right in sign). RPBE met it. Trends between faces are barely tested. No measured case had a halogen, a precursor or a large ligand, or was on Mo or a silicide.", "A random 162 steps were searched again on PET-MAD alone, about three times as hard and from another seed. In rev-vdW-DF2 its top was over 0.1 eV lower (about 14% of a typical barrier) in 24, and that much higher in 11. Only 10 of the lower ones were converged saddles that lead to the products, and those were at most 0.5 eV lower.", "As a test of the program alone, VASP made r²SCAN+rVV10 single points on the same structures for 1099 steps of smaller fragments without spin. Its barriers differed from our DFT code's by a mean 0.004 eV (0.6% of their mean size), and by at most 0.03."], "outcome": "The top is a saddle that was converged on DFT's forces, with a negative curvature along its mode. DFT relaxations from its two sides gave the structures before and after it. Those could stop at 0.05 eV/Å, so either may be a shelf and no true minimum.", "top_above_the_reactants_eV": {"rev-vdW-DF2": 0.54, "r²SCAN+rVV10": 0.57, "optB88-vdW": 0.6, "RPBE": 0.67, "range": "0.13 eV, 22% of their mean size (0.06 eV without RPBE)"}, "reaction_energy_eV": {"rev-vdW-DF2": 0.01, "r²SCAN+rVV10": 0.07, "optB88-vdW": 0.09, "RPBE": 0.17, "range": "0.16 eV, of values near zero (0.08 eV without RPBE)", "signs": "too near zero to tell"}, "rates": {"about": "By transition-state theory, at kT/h over the highest in free energy of the top and the two sides, with no tunnelling, diffusion or count of equivalent paths. Where two fragments meet, a constant is per site, and is to be multiplied by both coverages. The adsorbate's atoms vibrate harmonically on a rigid slab, with imaginary modes and those under 50 cm⁻¹ raised to that, which understates the entropy of what is loosely bound.", "°C": [200, 300, 400], "forward": {"rev-vdW-DF2_zero_point_change_to_the_top_eV": -0.13, "rev-vdW-DF2_prefactor_over_the_top_at_300_°C_per_s": "6.8e+12", "log10_rate_constant_per_s": {"rev-vdW-DF2": [8.5, 9.3, 9.8], "r²SCAN+rVV10": [8.1, 8.9, 9.6], "optB88-vdW": [7.7, 8.7, 9.3], "RPBE": [7.0, 8.1, 8.8], "range": [1.5, 1.2, 1.0], "range_without_RPBE": [0.8, 0.6, 0.5]}}, "backward": {"rev-vdW-DF2_zero_point_change_to_the_top_eV": 0.03, "rev-vdW-DF2_prefactor_over_the_top_at_300_°C_per_s": "7.6e+12", "log10_rate_constant_per_s": {"rev-vdW-DF2": [7.0, 8.0, 8.8], "r²SCAN+rVV10": [7.2, 8.2, 8.9], "optB88-vdW": [7.1, 8.1, 8.9], "RPBE": [7.2, 8.3, 9.0], "range": [0.2, 0.3, 0.2], "range_without_RPBE": [0.2, 0.2, 0.1]}}}, "in_rev-vdW-DF2": {"apart": {"CH2CHCC*": "C to 4 Mo; C to 2 Mo; C to 1 Mo (×2)", "CHCHCC*": "C to 4 Mo; C to 2 Mo (×2); C to 1 Mo", "H*": "H to 4 Mo"}, "along_the_path": {"before": {"eV_against_the_top_on_the_structures_mesh": -0.43, "parting_C5–H6_Å": 1.13, "bonded": "C to 4 Mo; C to 2 Mo (×2); C to 1 Mo"}, "top": {"eV_against_the_top_on_the_structures_mesh": 0.0, "parting_C5–H6_Å": 1.69, "bonded": "C to 4 Mo; C to 2 Mo (×2); C to 1 Mo; H to 1 Mo"}, "after": {"eV_against_the_top_on_the_structures_mesh": -0.55, "parting_C5–H6_Å": 3.62, "bonded": "C to 4 Mo; C to 2 Mo (×2); C to 1 Mo; H to 4 Mo"}}, "at_the_top": {"bonds_to_the_slab_Å": {"C1–Mo(s)": [2.14, 2.21, 2.34, 2.42], "C2–Mo(s)": [2.13, 2.25], "C3–Mo(s)": [2.27], "C5–Mo(s)": [2.19, 2.35], "H6–Mo(s)": [1.77]}, "own_bonds_Å": {"C1–C2": 1.4, "C2–C3": 1.46, "C3–H4": 1.1, "C3–C5": 1.43, "C5–H7": 1.1}, "bader_charge_e": -1.74, "bader_charges_e": {"C1": -0.76, "C2": -0.39, "C3": -0.13, "H4": 0.05, "C5": -0.34, "H6": -0.18, "H7": 0.02}, "work_function_eV": {"clean": 4.15, "with_it": 4.12}, "d_band_centre_of_the_bonded_atoms_when_clean_eV": -0.29, "largest_move_of_a_slab_atom_Å": 0.37, "wavenumbers_cm-1": "698i 215 271 316 337 409 421 504 518 577 674 768 903 950 1137 1196 1284 1321 1629 2983 3004", "structure_Å": "C1 0.00 0.00 0.76; C2 1.27 0.00 1.33; C3 1.97 -1.11 1.96; H4 1.44 -1.60 2.80; C5 3.15 -1.75 1.49; H6 4.61 -0.89 1.47; H7 3.42 -2.62 2.10; Mo(s) -1.39 -1.39 -0.24; Mo(s) 1.59 1.38 -0.26; Mo(s) -1.29 1.38 -0.25; Mo(s) 1.52 -1.63 -0.20; Mo(s) 4.50 -1.44 -0.21"}}, "doubts": ["Some of these results are doubtful; see the notes after them."], "notes_on_the_results": {"doubts": ["CH2CHCC* had the program's warning on its electronic state: density in vacuum."]}, "run_times": ["a search for a fragment's poses with the learned potential PET-MAD (115 atoms): 748 s on 16 vCPUs (AMD EPYC).", "a search for a step's saddles with the learned potential PET-MAD (115 atoms): 1,094 s on 16 vCPUs (Intel Xeon).", "rev-vdW-DF2 search for a saddle and its ends in our DFT code, with the learned potential PET-MAD choosing the steps (115 atoms): 919 s on 16 vCPUs (AMD EPYC).", "rev-vdW-DF2 relaxation of a slab in our DFT code (108 atoms): 56 s on 16 vCPUs (AMD EPYC).", "rev-vdW-DF2 single point on a slab in our DFT code, with a search for lower electronic states, 3 runs (108 to 115 atoms): 31 to 1,487 s each on 16 vCPUs (AMD EPYC, Intel Xeon).", "r²SCAN+rVV10 single point on a slab in our DFT code, with a search for lower electronic states, 2 runs (108 to 115 atoms): 227 to 814 s each on 16 vCPUs (AMD EPYC, Intel Xeon).", "optB88-vdW single point on a slab in our DFT code, with a search for lower electronic states, 2 runs (108 to 115 atoms): 87 to 95 s each on 16 vCPUs (AMD EPYC, Intel Xeon).", "RPBE single point on a slab in our DFT code, with a search for lower electronic states, 2 runs (108 to 115 atoms): 122 to 185 s each on 16 vCPUs (Intel Xeon).", "searches for saddles and their ends with a learned potential, and not DFT (115 atoms): 45 s on one shared H100.", "rev-vdW-DF2 force constants of an adsorbate by finite differences in our DFT code, 2 runs (115 atoms): 561 to 2,227 s each on 16 vCPUs (Intel Xeon)."]}